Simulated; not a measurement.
{"formula": "Ba2Ge", "space_group": "Pnma", "property": "point defect", "of": {"defect": "Ga on Ge's site"}, "method": {"name": "r²SCAN supercell at one k-point, searched from several starting structures in PBEsol, corrected for its size, and set against HSE06's band edges", "program": "VASP 6.6.1, with our DFT code for the band edges and the permittivity, our DFT code for the search for higher spins, and pydefect 0.10.1 for the correction", "known_error": "Twenty-four acceptors' levels were 0.26 eV from measured ones on average, and mostly too deep; formation energies were 0.5 eV off for Schottky and Frenkel pairs, nearly all in halides, and a like calculation of neutral oxygen vacancies was 0.8 eV off."}, "notes": ["Charges from +3 to −1 were calculated, in a supercell of 48 atoms whose images lie 13.2 Å apart. There, at one mean-value k-point, away from Γ, VASP relaxed 17 defect structures with PBEsol, and then, with r²SCAN, the best at each charge that the defect held. A relaxation stops, often at its first step in the second functional, once it is predicted to gain under 4 meV more in the first or 8 meV in the second, and that gain is counted. One that runs out of steps may have up to 50 meV left. The size correction (after Kumagai and Oba) uses a static permittivity of 25 to 38 by axis, from our DFT code's perturbation theory with r²SCAN. That functional gives this crystal a direct gap of only 0.19 eV, so the permittivity is a rough one, from a coarse k-mesh that avoids the points of high symmetry."], "caution": "Some of these results are doubtful; see the notes after them.", "values": {"host_band_gap_eV": 0.31, "stable_charges": [0, -1], "transition_levels": [{"charges": "0/-1", "above_valence_band_eV": 0.3, "below_conduction_band_eV": 0.01}], "formation_energy_with_fermi_level_at_valence_band_top_eV": {"+1": 0.41, "0": 0.28, "-1": 0.59}, "formation_energy_with_fermi_level_in_mid_gap_eV": 0.28, "growth_for_these_energies": {"favours_the_defect": "most", "chemical_potentials_from_elements_at_0_K_eV": {"Ga": -1.0, "Ge": -1.92}, "in_equilibrium_with": ["elemental Ba", "solid Ba₈Ga₇ from the Materials Project"]}, "unpaired_electrons": {"0": 1, "-1": 0}}, "structure": {"cell": {"a": 8.485, "b": 5.443, "c": 10.143}, "sites": [["Ba", "4c", 0.0173, 0.25, 0.1716], ["Ba", "4c", 0.1466, 0.25, 0.5846], ["Ge", "4c", 0.2491, 0.25, 0.9017]], "relaxed_in": "r²SCAN", "starting_structure": "a measured one from the Crystallography Open Database"}, "ground_state": {"method": "r²SCAN", "program": "our DFT code", "energy_above_hull_meV_per_atom": 0, "magnetic_order": "none"}, "notes_on_the_results": {"notes": ["Aligned by the mean electrostatic potential, HSE06's valence-band top lies 0.15 eV below r²SCAN's, and its conduction-band bottom 0.01 eV above r²SCAN's, whose gap is 0.15 eV with the supercell's settings. Unless it is said below, a deep level stays put while those edges move, so its depth changes by that edge's shift.", "No positive state was found to be stable in the gap (though the crossing (+1/0) lies only 0.12 eV inside the valence band).", "At a charge of −1, it has 7 Ba at 3.33 to 3.66 Å, where Ge had 7 Ba at 3.33 to 3.61 Å. At a charge of 0, with one unpaired electron and 39% of the atoms' spin on one Ga, it has 7 Ba at 3.33 to 3.70 Å, where Ge had 7 Ba at 3.33 to 3.61 Å.", "Where a closed shell's last filled and first empty orbitals lay close in energy and were at least partly localised, our DFT code relaxed it in r²SCAN both without spin and as a triplet. For the charge of +3, where they lay 0.15 eV apart, the triplet was then relaxed in VASP too, and there it lies 0.21 eV lower than the closed shell, and so takes its place. No state with opposed spins and no net moment was sought.", "Where this defect's charge is +3 or +2, an atom has left its site, or a carrier lies some way off, so the defect has no clear centre. The size correction's point charge is then put at whichever of several places, among the defect's parts, makes the correction largest. One point charge describes so extended a defect only roughly, so those energies and their levels are less sure.", "With the Fermi level at the valence-band top, the formation energy is 1.42 eV at a charge of +3 and 1.30 eV at +2. By these runs those charges are never stable, and in a larger cell the defect may not keep them.", "At a charge of +1, where it isn't stable, the last carriers may be the band's own, which only so small a cell holds near the defect. The level (0/−1) lies so near the conduction-band bottom that the charge −1 may not be stable. Only the nearest neighbours are listed, so longer bonds may be left out.", "The remaining notes are on the crystal's structure and ground state.", "In r²SCAN, a gap as narrow as this crystal's is often half the real one, or less."]}, "run_times": {"this_property": ["Our DFT code, r²SCAN single point, 2 runs (12 atoms): 12 s (24 k-points) and 19 s (90 k-points) on 4 vCPUs (AMD EPYC).", "Our DFT code, HSE06 single point with band energies, 2 runs (12 atoms, 32 k-points): 1.9 min (bands at 2 k-points) and 2.0 min (bands at 4 k-points) on 32 vCPUs (AMD EPYC).", "Our DFT code, r²SCAN single point with band energies (12 atoms, 54 k-points, bands at 4 k-points): 17 s on 4 vCPUs (AMD EPYC).", "Our DFT code, r²SCAN DFPT permittivity and Born charges with their ground state (12 atoms, 24 k-points): 3.1 min on 16 vCPUs (AMD EPYC).", "Our DFT code, r²SCAN DFPT Γ-point phonons with their ground state (12 atoms, 24 k-points): 9.8 min on 16 vCPUs (AMD EPYC).", "pydefect, finite-size charge corrections, 21 runs: 2 to 5 s each on 4 vCPUs, summing to 52 s.", "Our DFT code, r²SCAN relaxation of a supercell's atoms, to compare its spins, 2 runs (48 atoms, 1 k-point): 82 s (3 steps) and 3.4 min (spin-polarised, 4 steps) on 4 vCPUs (Intel Xeon).", "Its runs, timed or not, include those on the perfect crystal, and any on an element, but not those behind its hull of competing phases."]}}